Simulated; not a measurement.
{"formula": "EuSn", "space_group": "Cmcm", "property": "shifts of the vibrations at Γ with pressure", "method": {"name": "harmonic modes at Γ, from force constants by displacements in r²SCAN, in cells with 2% less and more volume, with the shape and atoms relaxed, in the same magnetic order", "program": "The DFT code, with our own scripts for the modes and their slopes", "known_error": "In our only test on a metal, Sb, the slope was nearly twice the measured one, while in 14 insulators without moments, half of 62 measured slopes, all under 10 cm⁻¹ per GPa, were met within 0.4."}, "notes": ["A Grüneisen parameter is −d ln ν/d ln V, and a slope is that times the frequency over the bulk modulus, both at zero pressure and 0 K.", "In our tests, two codes' Grüneisen parameters differed by up to 0.15 for lines above 170 cm⁻¹, and mostly by up to 0.4 for those from 90 to 150, and none under 90 was compared. For a line near 90 cm⁻¹ that pressure softens fast, they were −5.9 and −4.4.", "In our tests on 20 non-magnetic metals in r²SCAN, 1.5 times the k-points along each axis changed the highest line's Grüneisen parameter by 3% or less in 18, and by 10 and 14% in the other two.", "The k-points can move a metal's low modes far: in our tests a denser mesh raised one by half in one metal, and made a large imaginary one real in another.", "The values leave out spin–orbit coupling.", "The remaining notes are on the crystal's structure and ground state.", "r²SCAN puts Eu's filled 4f levels too high, which narrows the gap of a compound of divalent Eu or closes it, and its volume can be 5% too small.", "r²SCAN can choose the wrong magnetic order in a metal."], "caution": "Some of these results are doubtful; see the notes after them.", "values": {"highest_mode_slope_cm-1_per_GPa": 4.7, "highest_mode_gruneisen_parameter": 1.2, "least_gruneisen_parameter_of_modes_from_50_cm-1": 1.1, "modes": [{"frequency_cm-1": 55, "symmetry": "B1g", "allowed_in": "Raman", "gruneisen_parameter": 1.5, "slope_cm-1_per_GPa": 2.0, "kinetic_energy_and_motion": "Sn 53%, Eu 47%"}, {"frequency_cm-1": 75, "symmetry": "B3g", "allowed_in": "Raman", "gruneisen_parameter": 1.1, "slope_cm-1_per_GPa": 2.0, "kinetic_energy_and_motion": "Eu 93%"}, {"frequency_cm-1": 81, "symmetry": "Ag", "allowed_in": "Raman", "gruneisen_parameter": 1.1, "slope_cm-1_per_GPa": 2.2, "kinetic_energy_and_motion": "Eu 94%"}, {"frequency_cm-1": 99, "symmetry": "B2u", "allowed_in": "infrared", "gruneisen_parameter": 2.0, "slope_cm-1_per_GPa": 5.1, "kinetic_energy_and_motion": "Sn 56%, Eu 44%"}, {"frequency_cm-1": 101, "symmetry": "B1u", "allowed_in": "infrared", "gruneisen_parameter": 1.7, "slope_cm-1_per_GPa": 4.3, "kinetic_energy_and_motion": "Sn 56%, Eu 44%"}, {"frequency_cm-1": 110, "symmetry": "B1g", "allowed_in": "Raman", "gruneisen_parameter": 1.8, "slope_cm-1_per_GPa": 4.8, "kinetic_energy_and_motion": "Eu 53%, Sn 47%"}, {"frequency_cm-1": 118, "symmetry": "B3u", "allowed_in": "infrared", "gruneisen_parameter": 1.6, "slope_cm-1_per_GPa": 4.9, "kinetic_energy_and_motion": "Sn 56%, Eu 44%"}, {"frequency_cm-1": 150, "symmetry": "B3g", "allowed_in": "Raman", "gruneisen_parameter": 1.4, "slope_cm-1_per_GPa": 5.1, "kinetic_energy_and_motion": "Sn 93%"}, {"frequency_cm-1": 153, "symmetry": "Ag", "allowed_in": "Raman", "gruneisen_parameter": 1.2, "slope_cm-1_per_GPa": 4.7, "kinetic_energy_and_motion": "Sn 94%"}], "bulk_modulus_GPa": 40, "percent_change_of_axes_for_1_percent_of_volume": {"a": 0.37, "b": 0.31, "c": 0.31}}, "structure": {"cell": {"a": 4.908, "b": 11.827, "c": 4.443}, "sites": [["Eu", "4c", 0, 0.1352, 0.25], ["Sn", "4c", 0, 0.4185, 0.25]], "relaxed_in": "r²SCAN", "starting_structure": "a calculated one from the Materials Project"}, "ground_state": {"method": "r²SCAN", "program": "dft", "energy_above_hull_meV_per_atom": 0, "magnetic_order": "ferromagnetic"}, "notes_on_the_results": {"notes": ["If it's really a metal, free electrons largely hide the infrared lines.", "A separate calculation of its harmonic spectrum, by frozen waves, found no imaginary mode at its own wavevectors.", "The remaining notes are on the crystal's structure and ground state.", "Spin–orbit coupling takes the ground state's density of states at the Fermi level from 0.68 to 1.29 per eV per atom. So large a change may come from a sharp peak, and is then unreliable."]}, "run_times": {"this_property": ["r²SCAN relaxation in a fixed cell, 6 runs (4 atoms, 1,600 k-points, spin-polarised): from 24 s (1 step) to 61 s (3 steps) on 16 vCPUs (AMD EPYC), summing to 3.6 min.", "r²SCAN finite-difference Γ-point phonons with their ground state, 3 runs (4 atoms, 1,600 k-points, spin-polarised): 5.6 to 12 min each on 16 vCPUs, summing to 24 min.", "Together these used 7.3 vCPU-hours."]}}